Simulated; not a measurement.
{"fragment": "CH2C", "formula": "C2H2", "covered_by": "N*, 4 in the cell, or 3.9 a nm²", "face": "Ir(111)", "about": "Part of a network of reactions for the thermal atomic layer deposition of Ir on itself. The slab was cut from the crystal at rev-vdW-DF2's lattice (a = 3.859 Å), and is 11.1 Å thick, with its lowest 67% of atoms held. In rev-vdW-DF2's tests of this slab with Cl, CO and an adatom, a finer k-mesh than the energies' moved an energy of adsorption by up to 0.02 eV (1.0%), a wider cell (where the site was the same) by 0.05 eV (2.3%), and more held layers by 0.06 eV (2.9%), where the percentages are of those energies' mean size.", "method": "Plane-wave PAW DFT in our DFT code. rev-vdW-DF2 made the structures and vibrations, from starts that learned potentials proposed, and r²SCAN+rVV10, optB88-vdW and RPBE are single points on those structures. optB88-vdW is close kin to rev-vdW-DF2, so their agreement shows little. RPBE has no dispersion, so it binds large fragments too weakly, to the slab and to each other. A star marks what is adsorbed. Energies are electronic, with no zero-point energy unless they say so. PET-MAD ran with D3 dispersion. The slab is Ir96, with its lowest 64 atoms held, in a cell of 1.03 nm² by 27.5 Å, with a dipole correction. Its k-mesh is 2×2 shifted for structures and 3×3 shifted for energies, which are extrapolated from a Gaussian smearing of 0.2 eV. Each energy had a search for lower electronic states. rev-vdW-DF2's also tested for a magnet, and the other methods have spin only where it found one. In a bond or a structure the slab's atoms are marked (s) and the layer's (l), and z is from the slab's highest atom under the layer alone. Atoms count as bonded within 1.22 times the sum of their covalent radii plus 0.1 Å, and hollows of different stacking aren't told apart. Wavenumbers are with the slab held still, so by the reduced mass the stretch of a bond to one of its atoms is too low, by up to about half where that atom is much the lighter. The layer is held still too, so the stretch of a heavy atom's bond to one of its light atoms can be several times too low. The layer's copies are spectators, and whatever the equation names is added to them. Every structure has that same count, which stay whole on the slab but are arranged anew, and its energy is taken against the layer alone, as its own search arranged it, which needn't be the lowest way. What is added can squeeze the spectators into the rest of a small cell, which can cost more than on a wide face at this coverage. Only a metal atom that is added, bare or in a complex, may bond to spectators, and not if one of its ligands is their like. Any other bond to one counts as another species, and so as another step. Whether such a layer would form, or last at a process's temperature, isn't tested here.", "the_layer_alone_in_rev-vdW-DF2": {"copies_by_their_bonds": {"N to 3 Ir": 4}}, "known_errors": ["Against 9 binding energies of H, O and small molecules on Ru, Rh and Ir, derived from measurements, the mean absolute error was 0.33 eV (29% of the mean size) in rev-vdW-DF2, 0.49 (43%) in r²SCAN+rVV10, 0.33 (29%) in optB88-vdW and 0.29 (25%) in RPBE. In rev-vdW-DF2, all of them were too strong. RPBE's error is mostly that of NH₃ and two alkanes, which it binds too weakly or not at all. In rev-vdW-DF2, 7 differences between them of over 0.2 eV (0.61 on average) were 25% off, and 100% had the right sign. So rev-vdW-DF2 missed our pass mark (0.2 eV and 25%, with differences under 50% off and 85% right in sign). Trends between faces are barely tested. No measured case had a halogen, a precursor or a large ligand, or was on Mo or a compound.", "That check is of clean faces. Among spectators only two values were checked, water's binding among O on Ru and CO's barrier to burning among O on Rh (with 0.44 of a layer, against the measured 0.5), and the mean absolute error was 0.18 eV (20% of the mean size) in rev-vdW-DF2, 0.33 (37%) in r²SCAN+rVV10, 0.18 (21%) in optB88-vdW and 0.27 (30%) in RPBE. These are too few for a pass.", "A lower arrangement may exist. A fragment that is no step's reactant has seldom had such a start.", "Of 161 random states and tops on covered faces, a search twice as long from another seed found one lower by over 0.1 eV for 29 (18%), by 1.12 eV at most, and only a higher one for 25. It found one for 1 of the 2 that had none.", "In 14 random cases with no spin in the narrower cells, VASP's r²SCAN+rVV10 gave the saddles' heights over their two ends within 0.008 eV of this program's on average (1.0% of their mean size), and 0.04 eV at worst."], "search": "The learned potential PET-MAD relaxed 72 starts, and then 32 changes to the lowest. Some were set aside, as it bonded to a spectator (3 starts). Another learned potential relaxed the lowest again. DFT relaxed 3 of the proposed structures.", "reaction": "2 CH4(g) → CH2C* + 3 H2(g)", "its_energy_eV": {"covered": {"rev-vdW-DF2": 1.77, "r²SCAN+rVV10": 1.85, "optB88-vdW": 1.84, "RPBE": 2.52, "range": "0.75 eV, 38% of their mean size (0.08 eV without RPBE)", "signs": "agree"}, "clean": {"rev-vdW-DF2": 1.35, "r²SCAN+rVV10": 1.41, "optB88-vdW": 1.43, "RPBE": 2.09}}, "rise_from_the_clean_face_eV": {"rev-vdW-DF2": 0.42, "r²SCAN+rVV10": 0.43, "optB88-vdW": 0.4, "RPBE": 0.43, "range": "0.03 eV, 7% of their mean size (0.03 eV without RPBE)", "signs": "agree"}, "in_rev-vdW-DF2": {"bonded": "C to 3 Ir; C to 1 Ir", "bonded_on_the_clean_face": "C to 3 Ir; C to 1 Ir", "bonds_to_the_slab_Å": {"C1–Ir(s)": [1.99, 2.0, 2.13], "C2–Ir(s)": [2.24]}, "own_bonds_Å": {"C1–C2": 1.41, "C2–H3": 1.09, "C2–H4": 1.09}, "bader_charge_e": -0.27, "bader_charges_e": {"C1": -0.36, "C2": -0.07, "H3": 0.08, "H4": 0.08}, "work_function_eV": {"the_layer_alone": 5.93, "with_it": 5.56}, "wavenumbers_cm-1": "214 267 410 466 537 721 928 975 1258 1414 3010 3094", "to_the_nearest_spectators_Å": ["H3–N(l) 3.01", "H4–N(l) 3.54", "C1–N(l) 4.10"], "structure_Å": "C1 0.00 0.00 1.28; C2 -0.03 -1.09 2.17; H3 0.89 -1.41 2.67; H4 -0.97 -1.35 2.68; Ir(s) -0.06 -1.71 0.02; Ir(s) -1.35 0.75 0.01; Ir(s) 1.38 0.67 0.01; N(l) 2.72 -3.22 1.10; N(l) -4.10 -0.88 1.10; N(l) 1.25 3.90 1.15"}, "run_times": ["a search for a fragment's layers with the learned potential PET-MAD (116 atoms): 1,474 s on 16 vCPUs (AMD EPYC).", "anneals by molecular dynamics, and relaxations with a learned potential, and not DFT (100 atoms): 90 s on one shared H100.", "relaxations with a learned potential, and not DFT, 2 runs (100 to 104 atoms): 1 s each on one shared H100.", "rev-vdW-DF2 relaxation of a slab in our DFT code, 7 runs (100 to 104 atoms): 60 to 690 s each on 16 vCPUs (AMD EPYC, Intel Xeon).", "rev-vdW-DF2 single point on a slab in our DFT code, with a search for lower electronic states, 3 runs (100 to 104 atoms): 98 to 573 s each on 16 vCPUs (AMD EPYC, Intel Xeon).", "a search for a fragment's poses with the learned potential PET-MAD (100 atoms): 146 s on 16 vCPUs (AMD EPYC).", "a search for a fragment's poses among spectators with the learned potential PET-MAD (104 atoms): 267 s on 16 vCPUs (Intel Xeon).", "r²SCAN+rVV10 single point on a slab in our DFT code, with a search for lower electronic states, 2 runs (100 to 104 atoms): 194 to 552 s each on 16 vCPUs (AMD EPYC, Intel Xeon).", "optB88-vdW single point on a slab in our DFT code, with a search for lower electronic states, 2 runs (100 to 104 atoms): 56 to 119 s each on 16 vCPUs (AMD EPYC, Intel Xeon).", "RPBE single point on a slab in our DFT code, with a search for lower electronic states, 2 runs (100 to 104 atoms): 61 to 73 s each on 16 vCPUs (AMD EPYC).", "rev-vdW-DF2 force constants of an adsorbate by finite differences in our DFT code (104 atoms): 979 s on 16 vCPUs (Intel Xeon)."]}